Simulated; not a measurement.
{"formula": "Cs2OsOCl5", "space_group": "I4mm", "property": "refractive index and optical absorption", "method": {"name": "r²SCAN+rVV10 by independent particles, moved to HSE06's gap, without excitons, local fields, phonons or spin–orbit coupling", "program": "dft", "known_error": "We have no test on magnets, and in our tests on 54 other crystals with direct gaps over 1.2 eV, it missed the refractive index measured below the gap by 3% on average."}, "notes": ["Spin–orbit coupling, which is left out, may change the gap and this spectrum.", "The onsets share the error of HSE06's gap. In our one test on a magnet of a 4d or 5d metal HSE06's gap was about 2 eV wider than the measured one, and in 44 magnetic insulators of 3d metals it missed by 0.7 eV on average.", "The remaining notes are on the crystal's structure and ground state.", "Without a U, the gap in r²SCAN+rVV10 of a compound with moments on an open d shell can be several times too narrow.", "The magnetic orders were compared without spin–orbit coupling, which is strong on Os, and can change which is lowest.", "r²SCAN+rVV10 can choose the wrong magnetic order, or give one to a crystal that really has none."], "caution": "Some of these results are doubtful; see the notes after them.", "structure": {"cell": {"a": 6.926, "c": 10.507}, "sites": [["Cs", "4b", 0, 0.5, 0], ["Os", "2a", 0, 0, 0.2395], ["O", "2a", 0, 0, 0.0684], ["Cl", "2a", 0, 0, 0.4743], ["Cl", "8c", 0.2392, 0.2392, 0.2478]], "relaxed_in": "r²SCAN+rVV10", "starting_structure": "a calculated one from the Alexandria database"}, "values": {"refractive_index_at_long_wavelengths": 1.87, "electronic_permittivity": 3.5, "refractive_index_at_589_nm": 1.91, "refractive_index_at_589_nm_by_polarisation": {"across c": 1.92, "along c": 1.9}, "birefringence_at_long_wavelengths": 0.024, "birefringence_at_589_nm": 0.025, "abbe_number": null, "onset_of_direct_absorption_at_1_per_μm_eV": 2.96, "onset_above_band_gap_eV": 1.03, "onset_of_direct_absorption_at_10_per_μm_eV": 3.0, "direct_absorption_at_589_nm_per_μm": 0.55, "efficiency_of_an_ideal_solar_cell_0.5_μm_thick_by_direct_absorption_percent": 5.3}, "ground_state": {"method": "r²SCAN+rVV10", "program": "dft", "energy_above_hull_meV_per_atom": 37, "magnetic_order": "antiferromagnetic"}, "notes_on_the_results": {"notes": ["Every transition is moved up by 1.28 eV, which makes the least direct gap 1.94 eV, as in HSE06. That is also its band gap, to within 0.02 eV.", "The transition across r²SCAN+rVV10's least direct gap is forbidden or nearly so: its Kane energy 2|p|²/m is under 0.01 eV. No transition at that point up to 3.0 eV higher has a mean Kane energy of 1 eV.", "Direct absorption that is under 1 per μm, but can still matter in a thick piece, begins at the least direct gap of 1.94 eV.", "Some polarisation reaches 1 per μm at 2.02 eV, but from 2.09 to 2.95 eV none does, and only at 3.27 eV do they all. By axis, it is first reached at 2.04 eV across c and 3.27 eV along c. In between, the strongest absorption falls back to 0.00 per μm, at 2.36 eV.", "Up to 9 eV, the mean ε₂, smoothed by 0.1 eV, has 5 peaks, of which the lowest in energy and the most prominent are 1.1 at 3.0 eV, 2.2 at 4.0 eV, 3.0 at 4.9 eV and 4.1 at 7.3 eV.", "Light of 589 nm lies above the direct gap, so the index there is the real part of a complex one, which we haven't tested and which can change fast with the wavelength. The mean index rises by 0.0580 from 656 to 486 nm, for an Abbe number of 15.8, which doesn't count, since the crystal absorbs at or near those wavelengths.", "Sunlight (AM1.5G) offers 16.2 mA/cm² above the band gap of 1.93 eV, of which a film 500 nm thick on a mirror, with no reflection at its front, absorbs 3.6. With only the radiative loss of a perfect absorber with that gap, a film's efficiency would be 5.3%. That is as uncertain as the absorption near the edge.", "The shift exceeds the gap that it corrects, so the strength of the absorption near the edge is uncertain. Where that absorption is strong, the index is uncertain too, even at long wavelengths. In a magnet one shift for all transitions is crude, and those within an ion's own shell, which colour many such crystals, are missing. If p, d or f levels of Os form a band edge, spin–orbit coupling mixes them, which can brighten a weak or forbidden transition, though not one that parity forbids, and can shrink the spread between polarisations.", "The order of its spins splits polarisations that the given structure makes alike, so the spread of the onsets is unsure, and the birefringence may owe something to that order.", "A weaker band lies below the main absorption, and the onset at 1 per μm may be either's."]}, "run_times": {"this_property": ["HSE06 single point with band energies (18 atoms, 3×3×3 k-mesh, bands at 6 k-points, spin-polarised): 78 s on 16 vCPUs (Intel Xeon).", "r²SCAN+rVV10 single point with independent-particle optics (18 atoms, 72 k-points, 36-point k-mesh for the optics, 175 bands, k·p interpolation between the k-points, spin-polarised): 93 s on 16 vCPUs (Intel Xeon).", "r²SCAN+rVV10 single point with independent-particle optics (18 atoms, 72 k-points, 1 k-point for the optics, 38 empty bands, spin-polarised): 3.9 min on 16 vCPUs (Intel Xeon).", "Together these used 1.8 vCPU-hours."]}}